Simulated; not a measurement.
{"formula": "CaAcPTe", "space_group": "R3m", "property": "relaxed structure and formation energy", "method": {"name": "r²SCAN+rVV10", "program": "dft", "known_error": "On compounds with a large volume per atom in our tests, it missed measured formation enthalpies by 0.06 eV per atom and volumes by 1.7% on average."}, "notes": ["A learned potential took the relaxation's first steps, and DFT finished it. No distortion of lower symmetry was looked for, except any that an order of spins or orbitals brings, so the crystal may be unstable against one.", "The values with spin–orbit coupling rest on a further run, with no atom moved. All the others leave it out.", "The hull is built from a list of measured and predicted phases of these elements, in the same method. Most of those were relaxed by a learned potential and then loosely by DFT, which in a few left the potential's cell as it was.", "The formation energy is relative to fcc Ca, fcc Ac, black P (measured enthalpies usually start from red P or else from white P, which lies higher) and trigonal Te.", "Our list of phases has no other structure of this formula, so none was compared.", "Actinium has no stable isotope, so this crystal is radioactive.", "The gap in r²SCAN+rVV10 is typically 20 to 30% too narrow, by our tests.", "With spin–orbit coupling a gap in r²SCAN+rVV10 is usually too narrow, so it needn't be nearer the real one than the gap without."], "structure": {"cell": {"a": 4.466, "c": 21.977}, "sites": [["Ca", "3a", 0, 0, 0], ["Ac", "3a", 0, 0, 0.4792], ["P", "3a", 0, 0, 0.7401], ["Te", "3a", 0, 0, 0.2468]], "relaxed_in": "r²SCAN+rVV10", "before_relaxation": {"source": "a calculated one from the Alexandria database", "space_group": "R3m", "cell": {"a": 4.481, "c": 22.094}, "sites": [["Ca", "3a", 0, 0, 0], ["Ac", "3a", 0, 0, 0.4787], ["P", "3a", 0, 0, 0.7403], ["Te", "3a", 0, 0, 0.2461]]}}, "values": {"formation_energy_eV_per_atom": -1.787, "energy_above_hull_meV_per_atom": 49, "cohesive_energy_eV_per_atom": 4.81, "band_gap_eV": 1.27, "gap_is_direct": false, "least_direct_gap_eV": 1.75, "density_g_per_cm3": 5.59, "volume_Å3_per_atom": 31.63, "magnetic_order": "none", "formation_energy_with_spin_orbit_eV_per_atom": -1.783, "band_gap_with_spin_orbit_eV": 1.1, "least_direct_gap_with_spin_orbit_eV": 1.65, "dimensions_of_bonding": 3, "is_polar": true, "nearest_neighbours_Å": {"Ac–P": 3.03, "Ca–P": 3.04, "Ca–Te": 3.2}, "neighbours": {"Ca": "3 P at 3.04 Å and 3 Te at 3.20 Å [CaP₃Te₃ octahedron, angles 88 to 94°]", "Ac": "3 P at 3.03 Å and 3 Te at 3.40 Å [AcP₃Te₃ octahedron, angles 82 to 95°]", "P": "3 Ac at 3.03 Å and 3 Ca at 3.04 Å", "Te": "3 Ca at 3.20 Å and 3 Ac at 3.40 Å"}, "lowest_mixture_of_other_formulas": [{"formula": "AcP", "space_group": "Fm-3m", "share_of_atoms": 0.5, "formation_energy_eV_per_atom": -1.746, "structure_is_by_analogy": true}, {"formula": "CaTe", "space_group": "Fm-3m", "share_of_atoms": 0.5, "formation_energy_eV_per_atom": -1.927, "structure_is_from": "the Materials Project"}], "energy_above_that_mixture_meV_per_atom": 49}, "notes_on_the_results": {"notes": ["Through its 3 P and 3 Te, Ca shares edges with 6 Ca and 6 Ac, and corners with 6 Ac. Through its 3 P and 3 Te, Ac shares edges with 6 Ca and 6 Ac, and corners with 6 Ca.", "No moments survive from a start with parallel spins.", "The band gap is indirect, from Γ to the zone-boundary point k = (0, 0.5, 1). The least direct gap lies at the zone-boundary point k = (0, 0.5, 1). Here k is in the reciprocal axes of the conventional cell."]}, "run_times": {"relaxation_and_ground_state": ["The learned potential PET-MAD, first guess at the structure, which DFT may not use (4 atoms): 9 s on 4 vCPUs (AMD EPYC).", "r²SCAN+rVV10 single point, 3 runs (4 atoms): from 16 s (49 k-points) to 43 s (108 k-points, spin-polarised) on 4 vCPUs (Intel Xeon), summing to 79 s.", "r²SCAN+rVV10 relaxation (4 atoms, 108 k-points, 5 steps): 71 s on 4 vCPUs (Intel Xeon).", "r²SCAN+rVV10 single point with band energies, 2 runs (4 atoms, 108 k-points): 17 s (bands at 8 k-points) and 21 s (bands at 69 k-points) on 4 vCPUs (Intel Xeon).", "r²SCAN+rVV10+SOC single point with band energies (4 atoms, 49 k-points, bands at 10 k-points): 35 s on 4 vCPUs (Intel Xeon).", "r²SCAN+rVV10+SOC single point with band energies (4 atoms, 49 k-points, with a search for the band edges over many further k-points): 37 s on 16 vCPUs (Intel Xeon).", "Together these used 25 vCPU-minutes."]}}